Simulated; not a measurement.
{"formula": "Pb3Bi2O8", "space_group": "C2/m", "property": "band gap", "method": {"name": "HSE06, without phonons or spin–orbit coupling, but for the values that name the coupling", "program": "dft", "known_error": "In our tests on 150 semiconductors to which it gave 1 to 4 eV, HSE06 missed the measured gap by 0.3 eV on average, and was up to about 1 eV too narrow in ionic ones."}, "notes": ["HSE06's band edges were sought on its k-mesh, at points where the ground state's bands lie at or near their edges, and where its own levels pointed to a narrower gap. So a place that symmetry doesn't fix is usually taken from those bands, and is only rough.", "The change that spin–orbit coupling makes to the gap is from HSE06 made self-consistent with it.", "In our tests on 16 gaps under 4 eV, HSE06 with the coupling was 0.2 eV narrower than measured on average, and it can be 1 eV narrower in an ionic crystal.", "Coordinates of k are in the reciprocal axes of the conventional cell."], "values": {"band_gap_eV": 2.34, "gap_type": "indirect", "valence_top_at": "zone-boundary point k = (0.5, 0.5, 0)", "conduction_bottom_at": "near k = (1.19, 0, −0.32)", "least_direct_gap_eV": 2.46, "least_direct_gap_at": "near k = (1.19, 0, −0.32)", "band_gap_with_spin_orbit_eV": 2.24, "least_direct_gap_with_spin_orbit_eV": 2.37}, "structure": {"cell": {"a": 12.191, "b": 6.483, "c": 6.132, "beta": 113.36}, "sites": [["Pb", "2a", 0, 0, 0], ["Pb", "4h", 0, 0.2604, 0.5], ["Bi", "4i", 0.27, 0, 0.848], ["O", "4i", 0.1073, 0, 0.4503], ["O", "4i", 0.4117, 0, 0.6095], ["O", "8j", 0.1344, 0.2291, 0.8686]], "relaxed_in": "r²SCAN", "starting_structure": "a calculated one from the Alexandria database"}, "ground_state": {"method": "r²SCAN", "program": "dft", "energy_above_hull_meV_per_atom": 100, "band_gap_eV": 1.67, "band_gap_with_spin_orbit_eV": 1.59, "magnetic_order": "none"}, "run_times": {"this_property": ["HSE06 single point with band energies, 2 runs (13 atoms): 7 s (24 k-points, bands at 2 k-points) and 11 s (50 k-points, bands at 5 k-points) on 16 vCPUs (AMD EPYC).", "HSE06+SOC single point with band energies (13 atoms, 24 k-points, bands at 2 k-points): 2.2 min on 16 vCPUs (Intel Xeon).", "Together these used 41 vCPU-minutes."]}}